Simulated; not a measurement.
{"formula": "Hf4FeZn3", "space_group": "P4/mmm", "property": "relaxed structure and formation energy", "method": {"name": "r²SCAN", "program": "dft", "known_error": "On magnetic metals in our tests, it missed measured formation enthalpies by 0.08 eV per atom and volumes by 2% on average. Its competing phases and elements may have used any of our builds. Put on one zero, their energies agreed within 0.13 meV per atom in nine of ten, but about one magnetic run in fifty ended in another state."}, "notes": ["A learned potential took the relaxation's first steps, and DFT finished it. No distortion of lower symmetry was looked for, except any that an order of spins or orbitals brings, so the crystal may be unstable against one.", "The values with spin–orbit coupling rest on a further run, with no atom moved and the spins started along c. All the others leave it out.", "The hull is built from a list of measured and predicted phases of these elements, in the same method. Most of those were relaxed by a learned potential and then loosely by DFT, which in a few left the potential's cell as it was.", "In our tests the cohesive energies of 22 transition metals missed by 0.4 eV per atom on average, and a compound carries its elements' errors in proportion.", "The states at the Fermi level are averaged over about 0.1 eV.", "A label such as Hf1 counts that element's sites, in the structure's order.", "The formation energy is relative to hcp Hf, ferromagnetic bcc Fe and hcp Zn.", "Our list of phases has no other structure of this formula, so none was compared.", "r²SCAN puts the magnetic metals Cr, Fe and Co too low in energy beside many of their compounds, so one that has been made can seem unstable, most of all where that element is among its competing phases. In our tests, the formation energies of CoSb, Co₂P, Zr₂Co, HfCo₂, FeGe, FeSi and Cr₃Si lay about 0.1 to 0.2 eV per atom above measured ones, but those of Pt's alloys with Cr or Fe (CrPt₃, FePt, FePt₃ and Fe₃Pt) lay about as far below.", "r²SCAN can give a metal moments that are too large, or that the real one lacks, and can choose the wrong order."], "caution": "Some of these results are doubtful; see the notes after them.", "structure": {"cell": {"a": 3.247, "c": 13.083}, "sites": [["Hf", "2g", 0, 0, 0.1155], ["Hf", "2g", 0, 0, 0.3725], ["Fe", "1c", 0.5, 0.5, 0], ["Zn", "1d", 0.5, 0.5, 0.5], ["Zn", "2h", 0.5, 0.5, 0.2452]], "relaxed_in": "r²SCAN", "before_relaxation": {"source": "a calculated one from the Alexandria database", "space_group": "P4/mmm", "cell": {"a": 3.252, "c": 13.183}, "sites": [["Hf", "2g", 0, 0, 0.1145], ["Hf", "2g", 0, 0, 0.3718], ["Fe", "1c", 0.5, 0.5, 0], ["Zn", "1d", 0.5, 0.5, 0.5], ["Zn", "2h", 0.5, 0.5, 0.2447]]}}, "values": {"formation_energy_eV_per_atom": -0.222, "energy_above_hull_meV_per_atom": 17, "cohesive_energy_eV_per_atom": 4.54, "band_gap_eV": 0.0, "states_at_fermi_level_per_eV_per_atom": 0.45, "unenhanced_sommerfeld_coefficient_mJ_per_K2_per_mol_of_atoms": 1.05, "density_g_per_cm3": 11.63, "volume_Å3_per_atom": 17.24, "magnetic_order": "antiferromagnetic", "kind_of_order_is_decided_in_this_method": false, "net_moment_μB_per_formula_unit": 0.0, "formation_energy_with_spin_orbit_eV_per_atom": -0.226, "band_gap_with_spin_orbit_eV": 0.0, "states_at_fermi_level_with_spin_orbit_per_eV_per_atom": 0.44, "dimensions_of_bonding": 3, "is_polar": false, "nearest_neighbours_Å": {"Hf–Fe": 2.75, "Hf–Zn": 2.84}, "neighbours": {"Hf1": "4 Fe at 2.75 Å, 4 Zn at 2.85 Å and 6 Hf (1 at 3.02, 4 at 3.25 and 1 at 3.36 Å)", "Hf2": "8 Zn at 2.84 Å and 6 Hf (4 at 3.25, 1 at 3.34 and 1 at 3.36 Å)", "Fe": "8 Hf at 2.75 Å and 2 Zn at 3.21 Å", "Zn1": "8 Hf at 2.84 Å and 6 Zn (4 at 3.25 and 2 at 3.33 Å)", "Zn2": "8 Hf (4 at 2.84 and 4 at 2.85 Å), 1 Fe at 3.21 Å and 5 Zn (4 at 3.25 and 1 at 3.33 Å)"}, "shortest_distances_of_other_pairs_Å": {"Fe–Fe": 3.25}, "lowest_mixture_of_other_formulas": [{"formula": "Hf6Zn7", "space_group": "R-3m", "share_of_atoms": 0.508, "formation_energy_eV_per_atom": -0.256, "structure_is_from": "OQMD"}, {"formula": "Hf2Zn", "space_group": "I4/mmm", "share_of_atoms": 0.305, "formation_energy_eV_per_atom": -0.202, "structure_is_from": "the Materials Project"}, {"formula": "HfFe2", "space_group": "Fd-3m", "share_of_atoms": 0.188, "formation_energy_eV_per_atom": -0.256, "structure_is_from": "the Materials Project"}], "energy_above_that_mixture_meV_per_atom": 17}, "notes_on_the_results": {"notes": ["The magnetic order is undecided, since the lowest states are too close to rank with confidence."]}, "run_times": {"relaxation_and_ground_state": ["The learned potential PET-OMat, first guess at the structure, which DFT may not use (8 atoms): 8 s on 4 vCPUs (Intel Xeon).", "r²SCAN single point, 9 runs: from 10 s (8 atoms, 256 k-points, light settings) to 47 s (16 atoms, 128 k-points, spin-polarised, light settings) on 4 vCPUs (AMD EPYC), summing to 4.5 min.", "r²SCAN single point, 7 runs (spin-polarised): from 17 s (16 atoms, 128 k-points, light settings) to 48 s (32 atoms, 64 k-points, light settings) on 16 vCPUs (AMD EPYC), summing to 3.4 min.", "r²SCAN relaxation, 2 runs (spin-polarised): 17 s (8 atoms, 256 k-points, 5 steps) and 47 s (16 atoms, 338 k-points, 4 steps) on 16 vCPUs.", "r²SCAN single point, 2 runs (spin-polarised, light settings): 38 s (16 atoms, 128 k-points) and 49 s (8 atoms, 256 k-points) on 4 vCPUs (AMD EPYC).", "r²SCAN single point with band energies (16 atoms, 338 k-points, bands at 100 k-points, spin-polarised): 39 s on 16 vCPUs (AMD EPYC).", "r²SCAN single point with density of states (16 atoms, 98 k-points, 784-point k-mesh for the density of states, spin-polarised): 23 s on 16 vCPUs (AMD EPYC).", "r²SCAN+SOC single point with density of states (16 atoms, 98 k-points, 784-point k-mesh for the density of states): 2.4 min on 16 vCPUs (AMD EPYC).", "Together these used 2.5 vCPU-hours."]}}